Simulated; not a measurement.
{"property": "binding of a point defect to a dislocation", "host": "GaAs", "host_structure": "zinc-blende", "dislocation": "perfect 60° dislocation", "burgers_vector": "1/2⟨110⟩, 4.01 Å long", "line": "⟨110⟩", "glide_plane": "{111}", "core": "As core", "form": "glide set, with a 5/7 ring and a single period (rings as seen along the line)", "defect": "Ni in place of Ga", "series": ["Substitutes for Ga, and its vacancy, at the perfect 60° dislocation (As core) in GaAs, by defect", "Ni in place of Ga at the dislocations of GaAs, by dislocation"], "definition": "The defect's energy in the perfect crystal less that at its best place found at the core, each over the same cell without it, so that a positive value means attraction. The defect is defined by the atoms added and removed, and may take any shape. The main value has the Fermi level at the middle of each method's own gap, and on each side the charge that HSE06 makes stable there, among those found. The cores' own bands keep their filling.", "cell": "A periodic cell of 576 atoms, 16.0 Å long along the line, has two straight dislocations of opposite sign. Each lies 20 Å from the nearest other, and the cell was strained to cancel its mean stress, except along the line. They were begun undissociated, and the cell is too small for widely split partials. The two cores are chemically unlike, and can carry opposite charges, which shifts each one's electrostatic potential. One dislocation takes the defect.", "method": "Plane-wave PAW DFT in our DFT code, at 0 K, with no vibrations or spin–orbit coupling. Every run has a cutoff of 330 eV (the middle of its fade, and below the program's default for many elements), with our DFT code's larger frozen core for As, and Gaussian smearing of 0.01 eV. r²SCAN relaxed the structures, at its own lattice. The values in HSE06 and a dielectric-dependent r²SCAN hybrid (8.6% exact exchange, which is 1/ε∞ in r²SCAN) are single points on those. Each supercell's energy follows our DFT code's search for lower electronic states, magnetic ones included. The reference is a perfect supercell of 576 atoms with the same length along the line. Forces are under 0.02 eV/Å, at the k-point (¼, ¼, ¼). Charged cells have Kumagai and Oba's correction, with r²SCAN's static permittivity (a mean of 13.7), and the two cells are aligned by the potential at the atoms farthest from the cores. A charge counts only where our own test finds its carriers bound to the defect, and not spread through the cell or along a core. A carrier that only a hybrid's own relaxation would trap is missed.", "search": "At the core the learned potential PET-OMat made 55 relaxations, from unlike sites and from random leaps. At each charge of the main search another learned potential relaxed 35 starts. DFT relaxed 17 structures: the lowest of those and some sites picked for their strain or bonding, and at other charges its own lowest. The perfect crystal was searched likewise, with 4 in DFT. At the charge +1 at the core, HSE06 was also run on a structure of higher spin (5 As at 2.35–2.72 Å, 2.7 Å from the core's middle), which in r²SCAN has 2 μB and lies 0.17 eV above the best. Each hybrid that ran at that charge takes the lower of the two, which in HSE06 is that structure.", "known_errors": "This kind of calculation missed its small check against measurements. In Si, r²SCAN binds neutral O 44% and neutral B 90% more strongly than measured, and neutral Au 53% more weakly, though measurements average over sites. A weaker check of sites, mostly against images of nitride alloys, passed with 9 of 10: in eight cases in GaN, AlN and diamond (four from one experiment) r²SCAN puts the solute on the observed side of the core, as its size alone would, and in GaN it picks the dislocation that gathers more Al, but not the one that gathers more Mg. Binding energies in other hosts, and the charge levels, are unchecked. In 15 repeats, a cell with 1.8 times the atoms changed r²SCAN's binding by 0.025 eV (3%) on average, and by up to 0.08 eV (20%) for a charged dopant in GaAs. In 5, a longer line changed it by 0.016 eV (1%) on average. In 29 random cases, two searches from different seeds, one twice as wide and neither with exchanges of atoms, gave main values within 0.05 eV in 25. For a vacancy and an interstitial in SiC they differed by 0.6 and 0.7 eV (19 and 66%). In 6 cases the energy at some charge differed by over 0.1 eV, so the other charges and the levels are less sure. On 67 bindings in 14 semiconductors, r²SCAN in VASP differed by 0.024 eV (2%) on average, and at most by 0.18 eV (43%), for Cu in InP. That leaves out five in which VASP ended in another spin state, and those in which it gave no value. In 58 tests of r²SCAN, PBEsol and RPBE on small cells, these settings gave forces within 0.5% of those at 600 eV with the default cores.", "doubts": ["A charged defect's binding here includes the electrostatic potential of a charged line, which depends on the distance to the other core, and in a real crystal on its screening.", "Some of these results are doubtful; see the notes after them."], "charge": {"at_the_core": 1, "in_the_perfect_crystal": -1}, "binding_energy_eV": {"r²SCAN": 0.57, "HSE06": 0.44, "dielectric-dependent r²SCAN hybrid": 0.35}, "agreement": "All find attraction. They span 0.22 eV, or 49% of their mean size.", "by_charge": {"+2": {"r²SCAN at the core": "4 As at 2.30–2.37 Å, 1.0 μB, but not stable while the clean core is neutral, so the core itself may hold these carriers", "r²SCAN in the perfect crystal": "not calculated"}, "+1": {"r²SCAN at the core": "4 As at 2.26–2.33 Å, 0.0 μB", "r²SCAN in the perfect crystal": "leaves holes in a band"}, "0": {"r²SCAN at the core": "5 As at 2.30–2.57 Å, 1.0 μB", "r²SCAN in the perfect crystal": "4 As at 2.35 Å, 3.0 μB", "binding_eV": {"r²SCAN": 0.62, "HSE06": 0.81}}, "−1": {"r²SCAN at the core": "4 As at 2.35–2.41 Å, 2.0 μB", "r²SCAN in the perfect crystal": "4 As at 2.35–2.37 Å, 2.0 μB", "binding_eV": {"r²SCAN": 0.46, "HSE06": 0.42}}, "−2": {"r²SCAN at the core": "4 As at 2.39–2.49 Å, 1.0 μB, but not stable while the clean core is neutral, so the core itself may hold these carriers", "r²SCAN in the perfect crystal": "4 As at 2.32–2.35 Å, 1.0 μB, and metastable, as freeing carriers to a band gains 0.08 eV"}}, "charge_levels": {"about": "Transitions between the charges that count, in eV above the perfect crystal's valence edge, so with no shallow, hydrogen-like ones. HSE06 has only the charges that r²SCAN makes stable, or nearly so, in or near its gap, at the core or in the crystal. The core's are given only within the window in which the clean core stays neutral, as judged by the clean array's bands and by opening or forming a bond to trap two carriers, with like trials of one. Here it's narrowed by a deeper trap, which separate runs found by relaxing a guest's charged form without the guest.", "r²SCAN": {"crystal's_gap": 0.96, "in_the_perfect_crystal": {"0/−1": 0.29}, "window": [0.16, 0.72], "at_the_core": {"+1/−1": 0.53}, "binding_eV_with_the_Fermi_level_at_the_window's_ends": [1.07, 0.46]}, "HSE06": {"crystal's_gap": 1.36, "in_the_perfect_crystal": {"0/−1": 0.11, "−1/−2": 1.26}, "window": [0.39, 1.08], "at_the_core": {"+1/−1": 0.69}, "binding_eV_with_the_Fermi_level_at_the_window's_ends": [1.02, 0.42]}}, "by_place": {"about": "r²SCAN's binding at each unlike place that it relaxed, with the charge 0 there and in the perfect crystal. It leaves out 1 where the defect didn't hold that charge or the other dislocation changed, which may be lower.", "columns": ["x from the core's middle (Å)", "y", "the clean site's volume (% over the crystal's)", "nearest atoms", "binding (eV)"], "rows": [[-2.0, 0.4, -1.8, "5 As at 2.30–2.57 Å, with 1 μB, for 3 in the crystal", 0.62], [1.1, -2.8, -6.3, "4 As at 2.26–2.31 Å, with 1 μB, for 3 in the crystal", 0.5], [-2.5, 0.7, -1.8, "4 As at 2.35–2.41 Å, with 1 μB, for 3 in the crystal", 0.46], [1.1, -2.8, -6.3, "4 As at 2.21–2.31 Å, with 1 μB, for 3 in the crystal", 0.42], [-2.0, -2.7, -5.0, "4 As at 2.27–2.33 Å, with 1 μB, for 3 in the crystal", 0.36], [-8.6, 10.6, 0.2, "4 As at 2.35–2.36 Å", 0.03, "between the dislocations"]]}, "structures_in_r²SCAN": {"about": "Of the main states. Atoms are given in Å from the guest, with z along the line, and at the core y normal to {111}. The crystal's nearest neighbours are 2.45 Å apart. A Löwdin charge depends on its basis, and suits only a comparison of the two places.", "clean_core": {"period_ang": 4.01, "in_8.02_ang_of_line": {"rings_of_3_4_5_or_7_atoms": {"5": 2, "7": 6}, "atoms_without_their_four_usual_neighbours": {"As bonded to 1 As and 2 Ga": 2, "As bonded to 1 As and 3 Ga": 2}}, "shortest_and_longest_bonds_ang": {"Ga–As": [2.38, 2.63], "As–As": [2.46, 2.46]}, "least_and_greatest_bond_angle_deg": [83, 137]}, "at_the_core": {"ang_from_the_core's_middle": 3.0, "side": "the extra half-plane's (compressed)", "clean_site's_Voronoi_volume_percent_over_the_crystal's": -6.3, "clean_site's_neighbours": {"As": 4}, "electron's_potential_energy_at_the_clean_site_over_the_far_atoms'_eV": 0.38, "nearest_atoms": "4 As at 2.26–2.33 Å", "ang_off_its_site": 0.34, "host_atoms_that_moved_over_0.3_bonds": 1, "Lowdin_charge_e": 0.57, "moment_added_to_the_cell_muB": 0.0, "charge_correction_eV": 0.05, "atoms": ["Ni 0.00 0.00 0.00", "As -2.04 -0.67 0.72", "As 1.27 -0.81 -1.72", "As -0.48 1.93 -1.16", "As 0.94 -0.79 1.97", "Ga -3.20 -0.01 -1.27", "Ga 3.17 0.12 1.86", "Ga 1.52 3.35 -0.56", "Ga 0.12 -0.22 -3.75", "Ga -2.10 -3.10 0.56", "Ga 1.29 -3.21 -1.70", "As -2.84 2.42 -1.04", "Ga 3.40 0.14 -2.10", "As 2.74 2.55 1.50", "As -2.14 -0.92 -3.31", "Ga 1.23 -3.18 2.27", "Ga 0.01 0.00 4.14", "Ga -3.20 0.04 2.74", "As -0.36 2.18 -3.76", "As -0.99 -3.99 -1.46"]}, "in_the_perfect_crystal": {"nearest_atoms": "4 As at 2.35–2.37 Å", "ang_off_its_site": 0.1, "host_atoms_that_moved_over_0.3_bonds": 0, "Lowdin_charge_e": 0.81, "moment_added_to_the_cell_muB": 2.0, "guest's_Hirshfeld_moment_muB": 1.25, "charge_correction_eV": 0.05, "atoms": ["Ni 0.00 0.00 0.00", "As 1.12 -0.80 1.90", "As -0.07 2.36 -0.14", "As -2.25 -0.73 -0.14", "As 1.03 -0.73 -2.01", "Ga 0.00 0.00 3.91", "Ga -1.17 3.26 1.85", "Ga 3.42 0.00 1.94", "Ga -3.47 0.01 1.85", "Ga 2.21 3.26 -0.10", "Ga 1.14 -3.23 1.94", "Ga -2.34 -3.18 -0.10", "Ga 3.36 0.01 -2.08", "Ga 1.11 -3.18 -2.08", "Ga -0.03 0.01 -4.07", "Ga -3.50 0.01 -2.08", "Ga -1.19 3.29 -2.08"]}}, "notes_on_the_results": {"doubts": ["The main value in HSE06 is for another structure at the core, which was relaxed with 2 μB, while r²SCAN's has 0."]}, "run_times": ["r²SCAN relaxation of the host alone in the dipole's cell, with a search for lower electronic states, in our DFT code (576 atoms): 45 s on one H200.", "a search of a defect's sites and shapes, with the learned potential PET-OMat, 2 runs (576 atoms): 169 to 227 s each on 16 vCPUs (AMD EPYC, Intel Xeon).", "r²SCAN relaxation of the defect in the dipole's cell, with a search for lower electronic states, in our DFT code, 17 runs (576 atoms): 93 to 195 s each on one H100.", "relaxations with a learned potential, and not DFT, 9 runs (576 atoms): 3 to 9 s each on one shared H100.", "r²SCAN relaxation of the host after the guest has left, in the dipole's cell, with a search for lower electronic states, in our DFT code, 7 runs (576 atoms): 47 to 67 s each on one H100.", "HSE06 single point of the defect in the dipole's cell, with a search for lower electronic states, in our DFT code, 7 runs (576 atoms): 192 to 341 s each on one H100.", "HSE06 single point of the host alone in the dipole's cell, with a search for lower electronic states, in our DFT code (576 atoms): 92 s on one H200.", "r²SCAN relaxation of carriers that the clean core traps, in the dipole's cell, with a search for lower electronic states, in our DFT code (576 atoms): 54 s on one H200.", "r²SCAN relaxation of carriers that the clean core traps, in the dipole's cell, with a search for lower electronic states, in our DFT code, 7 runs (576 atoms): 51 to 119 s each on one H100.", "dielectric-dependent r²SCAN hybrid single point of the defect in the dipole's cell, with a search for lower electronic states, in our DFT code, 3 runs (576 atoms): 306 to 418 s each on one H100.", "dielectric-dependent r²SCAN hybrid single point of the host alone in the dipole's cell, with a search for lower electronic states, in our DFT code (576 atoms): 111 s on one H200.", "r²SCAN relaxation of the host alone in the perfect supercell, with a search for lower electronic states, in our DFT code (576 atoms): 41 s on one H100.", "r²SCAN relaxation of the defect in the perfect supercell, with a search for lower electronic states, in our DFT code, 4 runs (576 atoms): 97 to 126 s each on one H100.", "HSE06 single point of the defect in the perfect supercell, with a search for lower electronic states, in our DFT code, 3 runs (576 atoms): 352 to 444 s each on one H100.", "HSE06 single point of the host alone in the perfect supercell, with a search for lower electronic states, in our DFT code (576 atoms): 87 s on one H200.", "dielectric-dependent r²SCAN hybrid single point of the defect in the perfect supercell, with a search for lower electronic states, in our DFT code (576 atoms): 342 s on one H100.", "dielectric-dependent r²SCAN hybrid single point of the host alone in the perfect supercell, with a search for lower electronic states, in our DFT code (576 atoms): 114 s on one H200."]}